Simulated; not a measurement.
{"formula": "Ag2ZrSe2S", "space_group": "C2/m", "property": "band gap under pressure", "method": {"name": "r²SCAN, from cells of slightly less and more volume with the shape and atoms relaxed, at 0 K", "program": "dft", "known_error": "In our tests of r²SCAN on nine mostly stiff crystals without moments, the gap's dE/d ln V was on average 1.0 eV from the measured one and its dE/dP 7 meV per GPa, though a soft crystal's error per GPa can be many times that."}, "notes": ["The remaining notes are on the crystal's structure and ground state.", "r²SCAN puts Cu's and Ag's filled d levels too high, so such a compound's gap is typically 0.6 to 1.1 eV too narrow, and can close."], "caution": "Some of these results are doubtful; see the notes after them.", "values": {"gap_slope_with_pressure_meV_per_GPa": -47.2, "gap_slope_with_log_volume_eV": 1.66, "least_direct_gap_slope_with_log_volume_eV": 1.6, "hydrostatic_bulk_modulus_GPa": 35.2}, "structure": {"cell": {"a": 19.785, "b": 3.919, "c": 7.277, "beta": 89.63}, "sites": [["Ag", "4i", 0.0234, 0, 0.1815], ["Ag", "4i", 0.3015, 0, 0.5088], ["Zr", "4i", 0.3517, 0, 0.9334], ["Se", "4i", 0.2394, 0, 0.1969], ["Se", "4i", 0.4224, 0, 0.6347], ["S", "4i", 0.1034, 0, 0.879]], "relaxed_in": "r²SCAN", "starting_structure": "a calculated one from the Open Quantum Materials Database"}, "ground_state": {"method": "r²SCAN", "program": "dft", "energy_above_hull_meV_per_atom": 61, "band_gap_eV": 0.97, "magnetic_order": "none"}, "notes_on_the_results": {"notes": ["With 2% less and more volume (steps of 0.02 in ln V), and the shape and atoms relaxed, the pressure changes by +0.75 and −0.65 GPa, which is a bulk modulus of 35.2 GPa. Each 1% of volume changes a by 0.14%, b by 0.21% and c by 0.65%, and the angles too.", "The r²SCAN gap changes by −33 meV when squeezed and by +34 meV when stretched, so dE/d ln V is 1.66 eV and dE/dP is −47.2 meV per GPa.", "The least direct gap changes by −30 meV when squeezed and by +34 meV when stretched, so its dE/d ln V is 1.60 eV and its dE/dP is −45.5 meV per GPa.", "In this method a strain lowers the structure's energy, so it is mechanically unstable, and these results are for it with its symmetry kept."]}, "run_times": {"this_property": ["r²SCAN relaxation in a fixed cell, 7 runs (12 atoms, 144 k-points): from 16 s (5 steps) to 33 s (6 steps) on 16 vCPUs, summing to 3.0 min.", "r²SCAN single point with band energies, 2 runs (12 atoms, 135 k-points, bands at 43 k-points): 8 to 10 s each on 16 vCPUs.", "r²SCAN single point with band energies (12 atoms, 36 k-points, bands at 43 k-points): 19 s on 4 vCPUs (Intel Xeon).", "Together these used 54 vCPU-minutes."]}}